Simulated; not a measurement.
{"series": "XPS lines: Impurities in place of O at interface 2, in a stack of orthorhombic Hf₀.₅Zr₀.₅O₂ between W(001) electrodes with 6.0 more O per nm², by the element", "what_changes": "the element. The atom with the hole differs too, as each member says", "about": "These values are gathered from the members' own records, and the series may have further members that aren't given here. A pair of members is compared in the methods that have both. The methods disagree on it if two put it in opposite orders, each by more than any stated margin, and it's otherwise too close to tell if one is within that margin. Signs are counted likewise. A percentage is null where the mean size is within the margin. Agreement between methods doesn't show that they're right.", "quantities": [{"quantity": "the change that the defect makes in an atom's Hf 4f binding energy, in eV", "methods_and_checks": ["XPS binding energies by ΔSCF in VASP 6.6.1, with plane waves to 420 eV and PAW potentials, in the meta-GGA r²SCAN, the meta-GGA LAK and the GGA PBEsol, each self-consistent. A binding energy is the total energy with one core electron taken from one atom, less the ground state's, with the atoms held. The valence electrons relax about the hole. The hole is spherical and has no spin, and the other core electrons are frozen, so there are no multiplets, spin–orbit splittings, satellites or widths. The structures were relaxed beforehand in our DFT code's r²SCAN. The runs have the one k-point (¼, ¼, 0), 0.2 eV of Gaussian smearing and no spin. The electron goes to the Fermi level, so the cell stays neutral. The hole's periodic images are removed by this study's own model of a Gaussian charge between grounded plates, with the oxide's calculated optical permittivity. The metal's electrons screen the hole, partly on its own atom, whose gain is counted in the bands within about 1 eV of the Fermi level. Holes are made only in the metal and within about 5.5 Å of it, since in so small a cell a further one and its images can pull the oxide's conduction band down to the Fermi level. The defect has the lowest form that a search found near its site, from starts that were built by rule or proposed by learned potentials. It's named as it was built, and its bonds show what it became. Only a few of the added and near atoms have a hole. Most near ones were picked for a bond to an added atom or for the largest change of their potential in our DFT code, so they aren't typical. The Fermi level sets its charge. Its own images are removed by that model too, with the static permittivity and a charge that is fitted to the far atoms' levels. Each binding energy is calculated as a difference from the same line in a gas. A shift uses no measured value. Against measurements, this study's HSE06 values (r²SCAN's at metals) were off on average by 0.32 eV (28.4%) in 55 shifts of atoms at interfaces or defects (with the right sign in 50 of the 51 of 0.3 eV or more), 0.33 eV (12.1%) in 16 shifts between layers (with the right sign in 16 of the 16 of 0.3 eV or more) and 0.42 eV (42% of a typical shift of 1 eV) in 38 lines counted from another element's or from a metal's Fermi level. Our marks are 25% with nine right signs in ten for each of the first two groups, and 0.5 eV for the third. By those, the first misses. Without GeO₂'s values, whose miss led us to change Ge's PAW file, the first group was 0.29 eV (26.6%) off, and the first misses. 49 more measured values have no calculated one. A measured peak's assignment to a bonding is itself often inferred, and some were measured on another shell, as Ga's and Ge's 3d. As a test of the frozen core, HSE06's shifts between gas molecules were set against all-electron ΔSCF in PySCF: Hf 4f was, on average over 3 shifts, 0.29 eV (21%) too large. Each value is one atom's, in one small model, and atoms of one bonding differ by a few tenths of an eV in a glass. The core is frozen but for the hole."], "members": [{"member": "F in place of O (built at O250), 1.9 Å into the orthorhombic Hf₀.₅Zr₀.₅O₂ from the electrode's outer plane at interface 2: Hf240, bonded to the added F, with bonds to six O and one F", "r²SCAN": 0.01, "LAK": 0.02, "PBEsol": -0.02}, {"member": "N in place of O (built at O250), 1.3 Å outside the electrode's outer plane at interface 2: Hf240, bonded to the added N, with bonds to six O and one N", "r²SCAN": -0.36, "LAK": -0.36, "PBEsol": -0.33}], "agreement": {"margin": 0.1, "all methods": {"on_each_member's_sign": {"agree": 1, "disagree": 0, "too_close_to_tell": 1}, "on_each_pair's_order": {"agree": 1, "disagree": 0}}, "LAK against r²SCAN": {"on_each_member's_sign": {"agree": 1, "disagree": 0, "too_close_to_tell": 1}, "on_each_pair's_order": {"agree": 1, "disagree": 0}, "mean_difference": 0.005, "mean_absolute_difference_as_percent_of_the_mean_size": 2.7, "mean_absolute_difference_in_changes_between_members_as_percent_of_their_mean_size": 2.7}, "PBEsol against r²SCAN": {"on_each_member's_sign": {"agree": 1, "disagree": 0, "too_close_to_tell": 1}, "on_each_pair's_order": {"agree": 1, "disagree": 0}, "mean_difference": 0.0, "mean_absolute_difference_as_percent_of_the_mean_size": 16.2, "mean_absolute_difference_in_changes_between_members_as_percent_of_their_mean_size": 16.2}}}, {"quantity": "the change that the defect makes in an atom's O 1s binding energy, in eV", "methods_and_checks": ["XPS binding energies by ΔSCF in VASP 6.6.1, with plane waves to 420 eV and PAW potentials, in the meta-GGA r²SCAN, the meta-GGA LAK and the GGA PBEsol, each self-consistent. A binding energy is the total energy with one core electron taken from one atom, less the ground state's, with the atoms held. The valence electrons relax about the hole. The hole is spherical and has no spin, and the other core electrons are frozen, so there are no multiplets, spin–orbit splittings, satellites or widths. The structures were relaxed beforehand in our DFT code's r²SCAN. The runs have the one k-point (¼, ¼, 0), 0.2 eV of Gaussian smearing and no spin. The electron goes to the Fermi level, so the cell stays neutral. The hole's periodic images are removed by this study's own model of a Gaussian charge between grounded plates, with the oxide's calculated optical permittivity. The metal's electrons screen the hole, partly on its own atom, whose gain is counted in the bands within about 1 eV of the Fermi level. Holes are made only in the metal and within about 5.5 Å of it, since in so small a cell a further one and its images can pull the oxide's conduction band down to the Fermi level. The defect has the lowest form that a search found near its site, from starts that were built by rule or proposed by learned potentials. It's named as it was built, and its bonds show what it became. Only a few of the added and near atoms have a hole. Most near ones were picked for a bond to an added atom or for the largest change of their potential in our DFT code, so they aren't typical. The Fermi level sets its charge. Its own images are removed by that model too, with the static permittivity and a charge that is fitted to the far atoms' levels. Each binding energy is calculated as a difference from the same line in a gas, and put on an absolute scale by the measured O 1s at 539.9 eV in H₂O (as given in Huang, J. Chem. Theory Comput., 20, 7990, 2024). A shift uses no measured value. Against measurements, this study's HSE06 values (r²SCAN's at metals) were off on average by 0.32 eV (28.4%) in 55 shifts of atoms at interfaces or defects (with the right sign in 50 of the 51 of 0.3 eV or more), 0.33 eV (12.1%) in 16 shifts between layers (with the right sign in 16 of the 16 of 0.3 eV or more) and 0.42 eV (42% of a typical shift of 1 eV) in 38 lines counted from another element's or from a metal's Fermi level. Our marks are 25% with nine right signs in ten for each of the first two groups, and 0.5 eV for the third. By those, the first misses. Without GeO₂'s values, whose miss led us to change Ge's PAW file, the first group was 0.29 eV (26.6%) off, and the first misses. 49 more measured values have no calculated one. A measured peak's assignment to a bonding is itself often inferred, and some were measured on another shell, as Ga's and Ge's 3d. Of the shifts in the first two groups, O's 12 were 0.50 eV (32.1%) off. As a test of the frozen core, HSE06's shifts between gas molecules were set against all-electron ΔSCF in PySCF: O 1s was, on average over 15 shifts, 0.02 eV (1%) off. Each value is one atom's, in one small model, and atoms of one bonding differ by a few tenths of an eV in a glass. The core is frozen but for the hole."], "members": [{"member": "F in place of O (built at O250), 1.9 Å into the orthorhombic Hf₀.₅Zr₀.₅O₂ from the electrode's outer plane at interface 2: O273, 2.7 Å from the defect's centre, with bonds to one Hf and one W", "r²SCAN": 0.31, "LAK": 0.37, "PBEsol": 0.22}, {"member": "N in place of O (built at O250), 1.3 Å outside the electrode's outer plane at interface 2: O270, 2.9 Å from the defect's centre, with bonds to two W and one Hf", "r²SCAN": -0.13, "LAK": -0.14, "PBEsol": -0.12}], "agreement": {"margin": 0.1, "all methods": {"on_each_member's_sign": {"agree": 2, "disagree": 0}, "on_each_pair's_order": {"agree": 1, "disagree": 0}}, "LAK against r²SCAN": {"on_each_member's_sign": {"agree": 2, "disagree": 0}, "on_each_pair's_order": {"agree": 1, "disagree": 0}, "mean_difference": 0.025, "mean_absolute_difference_as_percent_of_the_mean_size": 15.9, "mean_absolute_difference_in_changes_between_members_as_percent_of_their_mean_size": 15.9}, "PBEsol against r²SCAN": {"on_each_member's_sign": {"agree": 2, "disagree": 0}, "on_each_pair's_order": {"agree": 1, "disagree": 0}, "mean_difference": -0.04, "mean_absolute_difference_as_percent_of_the_mean_size": 22.7, "mean_absolute_difference_in_changes_between_members_as_percent_of_their_mean_size": 22.7}}}, {"quantity": "the change that the defect makes in an atom's W 4f binding energy, in eV", "methods_and_checks": ["XPS binding energies by ΔSCF in VASP 6.6.1, with plane waves to 420 eV and PAW potentials, in the meta-GGA r²SCAN, the meta-GGA LAK and the GGA PBEsol, each self-consistent. A binding energy is the total energy with one core electron taken from one atom, less the ground state's, with the atoms held. The valence electrons relax about the hole. The hole is spherical and has no spin, and the other core electrons are frozen, so there are no multiplets, spin–orbit splittings, satellites or widths. The structures were relaxed beforehand in our DFT code's r²SCAN. The runs have the one k-point (¼, ¼, 0), 0.2 eV of Gaussian smearing and no spin. The electron goes to the Fermi level, so the cell stays neutral. The hole's periodic images are removed by this study's own model of a Gaussian charge between grounded plates, with the oxide's calculated optical permittivity. The metal's electrons screen the hole, partly on its own atom, whose gain is counted in the bands within about 1 eV of the Fermi level. Holes are made only in the metal and within about 5.5 Å of it, since in so small a cell a further one and its images can pull the oxide's conduction band down to the Fermi level. The defect has the lowest form that a search found near its site, from starts that were built by rule or proposed by learned potentials. It's named as it was built, and its bonds show what it became. Only a few of the added and near atoms have a hole. Most near ones were picked for a bond to an added atom or for the largest change of their potential in our DFT code, so they aren't typical. The Fermi level sets its charge. Its own images are removed by that model too, with the static permittivity and a charge that is fitted to the far atoms' levels. Each binding energy is calculated as a difference from the same line in a gas, and put on an absolute scale by the measured W 4f₇/₂ at 37.92 eV in W(CO)₆ (as given in Chen, Lawrence Berkeley Laboratory preprint LBL-11443, 1980). A shift uses no measured value. Against measurements, this study's HSE06 values (r²SCAN's at metals) were off on average by 0.32 eV (28.4%) in 55 shifts of atoms at interfaces or defects (with the right sign in 50 of the 51 of 0.3 eV or more), 0.33 eV (12.1%) in 16 shifts between layers (with the right sign in 16 of the 16 of 0.3 eV or more) and 0.42 eV (42% of a typical shift of 1 eV) in 38 lines counted from another element's or from a metal's Fermi level. Our marks are 25% with nine right signs in ten for each of the first two groups, and 0.5 eV for the third. By those, the first misses. Without GeO₂'s values, whose miss led us to change Ge's PAW file, the first group was 0.29 eV (26.6%) off, and the first misses. 49 more measured values have no calculated one. A measured peak's assignment to a bonding is itself often inferred, and some were measured on another shell, as Ga's and Ge's 3d. Of the shifts in the first two groups, W's 3 were 0.08 eV (22%) off, too small. As a test of the frozen core, HSE06's shifts between gas molecules were set against all-electron ΔSCF in PySCF: W 4f was, in one shift, 0.20 eV (5%) too large. Each value is one atom's, in one small model, and atoms of one bonding differ by a few tenths of an eV in a glass. The core is frozen but for the hole."], "members": [{"member": "F in place of O (built at O250), 1.9 Å into the orthorhombic Hf₀.₅Zr₀.₅O₂ from the electrode's outer plane at interface 2: W5, 3.1 Å from the defect's centre, with bonds to seven W and one O", "r²SCAN": -0.24, "LAK": -0.25, "PBEsol": -0.24}, {"member": "N in place of O (built at O250), 1.3 Å outside the electrode's outer plane at interface 2: W5, bonded to the added N, with bonds to six W, one N and one O", "r²SCAN": -0.1, "LAK": -0.09, "PBEsol": -0.1}], "agreement": {"margin": 0.1, "all methods": {"on_each_member's_sign": {"agree": 1, "disagree": 0, "too_close_to_tell": 1}, "on_each_pair's_order": {"agree": 1, "disagree": 0}}, "LAK against r²SCAN": {"on_each_member's_sign": {"agree": 1, "disagree": 0, "too_close_to_tell": 1}, "on_each_pair's_order": {"agree": 1, "disagree": 0}, "mean_difference": 0.0, "mean_absolute_difference_as_percent_of_the_mean_size": 5.9, "mean_absolute_difference_in_changes_between_members_as_percent_of_their_mean_size": 14.3}, "PBEsol against r²SCAN": {"on_each_member's_sign": {"agree": 1, "disagree": 0, "too_close_to_tell": 1}, "on_each_pair's_order": {"agree": 1, "disagree": 0}, "mean_difference": 0.0, "mean_absolute_difference_as_percent_of_the_mean_size": 0.0, "mean_absolute_difference_in_changes_between_members_as_percent_of_their_mean_size": 0.0}}}]}